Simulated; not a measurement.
{"material": "amorphous Sr₄₈Si₃₅Mg₁₇ oxide", "family": "silicate, aluminate and oxynitride glasses", "design": {"Al": 0, "Mg": 17, "Sr": 48, "La": 0, "Y": 0, "Sc": 0, "Ta": 0, "Ti": 0, "nitrogen": 0}, "nominal_atomic_percent": {"Sr": 20.43, "Si": 14.89, "Mg": 7.23, "O": 57.45}, "method": "A learned potential (a NEP fitted to r²SCAN) cooled 16 melts of about 401 atoms from 3618 K at 7 K/ps in LAMMPS. Anions were kept from pairing in the melts, and any percentage of N in the name is of the anions. The densities and neighbours are the potential's, at 300 K, over the 16 that stayed amorphous. The mean coordination counts the anions around a cation, which lie within 2.7 Å of Mg, 2.1 Å of Si and 3.3 Å of Sr. The neighbours are counted in the same way. The rest are means over small cells, which the potential quenched faster. r²SCAN in the DFT code relaxed the atoms without spin, in a cell whose volume the potential had set, and HSE06 was run on the result. A gap lies between a cell's highest filled and lowest empty levels at Γ, so tail and defect states count. The formation energy is from the elements' crystals and O₂ and N₂ molecules, with no correction. The quench is many orders of magnitude faster than any real melt's, and the glass has no hydrogen or pores, so a deposited film may be denser or lighter. This composition may crystallise or unmix when it is really melted.", "check_against_measurements": {"summary": "This method's density was compared with 56 measurements on bulk silicate, aluminate and oxynitride glasses, of which 23 were new after the potential's last refit. It was 4% low on average and 11% low at worst, in the only glass with Ta, and a change between two glasses was off by 3.7% (root mean square). Only one glass had Ti, and every one with nitrogen also had Mg, Sr, Sc, Y or La. The number density is the same quantity over the known mean mass, so it has the same errors. No deposited film was compared, and nor was any gap, formation energy or coordination number.", "properties": {"density": {"bar": "met", "least_change_taken_as_resolved": "8%"}, "number density": {"bar": "met", "least_change_taken_as_resolved": "8%"}}}, "density_g_per_cm3": {"mean": 3.654, "standard_error": 0.007}, "atoms_per_nm3": {"mean": 66.619, "standard_error": 0.132}, "mean_coordination": {"mean": 5.453, "standard_error": 0.012}, "formation_energy_ev_per_atom": {"mean": -3.12, "standard_error": 0.007}, "r2scan_gap_ev": {"mean": 3.95, "standard_error": 0.103}, "hse06_gap_ev": {"mean": 4.973, "standard_error": 0.102}, "each_glass_density_g_per_cm3": [3.67, 3.687, 3.684, 3.663, 3.675, 3.597, 3.658, 3.652, 3.654, 3.634, 3.707, 3.644, 3.639, 3.657, 3.641, 3.602], "neighbours": {"Mg": {"O": {"number": 4.584, "distance_angstrom": 2.051}}, "Si": {"O": {"number": 4.0, "distance_angstrom": 1.643}}, "Sr": {"O": {"number": 6.821, "distance_angstrom": 2.655}}}, "small_cells": {"asked": 6, "relaxed": 6, "with_hse06": 6, "whose_relaxation_ended_early": 0, "with_crystalline_order": 0}, "run_times": ["a learned potential's quench at 7 K/ps in LAMMPS, 4 melts to a run, 4 runs (399 to 402 atoms): 3,370 to 3,749 s each on 4 vCPUs (AMD EPYC).", "a learned potential's quench of 6 small cells in LAMMPS (80 atoms): 301 s on 4 vCPUs (AMD EPYC).", "r²SCAN relaxation, 6 runs (78 to 82 atoms): 27 to 113 s each on 16 vCPUs (Intel Xeon).", "r²SCAN single point, 6 runs (78 to 82 atoms): 10 to 18 s each on 16 vCPUs (Intel Xeon).", "HSE06 single point, 6 runs (78 to 82 atoms): 30 to 57 s each on 16 vCPUs (Intel Xeon)."]}